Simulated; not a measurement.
{"formula": "FeInIrO6", "space_group": "P-31c", "property": "orbital make-up of the electronic states", "method": {"name": "r²SCAN+U (U = 2.5 eV on Fe), with Löwdin's projections of the states", "program": "our DFT code", "known_error": "In our tests on eleven compounds of Cr to Ni, VASP's U, which acts on other orbitals than our DFT code's, gave the d states 1 to 9 points more of the valence edge, in one made the lowest empty state another band's, and moved the d states' centre up by up to 0.4 eV and the anion's p down by up to 0.6 in the five where those were compared, while another choice of orbitals often changes a share by 10 to 60% of itself."}, "notes": ["Our DFT code projects the states on free atoms' orbitals, made orthogonal by Löwdin's method, and our own script averages over energy, so counts and shares are approximate.", "A shell's centre is the mean energy of the middle 80% of its filled states, over all its element's atoms, and its marks are the means around their 10% and 90% points. Its count includes its share of the bonds, so a formally empty shell has one too.", "What a shell has below the lowest energy that is counted, as in the 2s bands of N, O and F, is left out, so its count can be short.", "Energies are from the valence-band top, and states are counted down to −12 eV, or −17 for In 5s. A shell may have gaps between its marks, so its centre is a mean and needn't be a level. Weight in a distant band can pull a mark far out, and the centre too.", "The U lowers the filled states of the shell that it acts on and raises the empty ones, so these figures depend on its size.", "The shares of the highest filled and the lowest empty state are means over any states that are degenerate with them. Those within 0.3 eV can differ, since a flatter band nearby can outweigh that state.", "The rest of the states lies in shells that aren't named, such as most elements' outer s, or in no orbital, as between the atoms. Most metals' empty p shells aren't projected on, so their neighbours' counts and shares take in part of that weight.", "These states are calculated without spin–orbit coupling, which would split In 5p and Ir 5d, and could mix or swap the make-up of the band edges.", "The remaining notes are on the crystal's structure and ground state.", "The ground state's band edges weren't searched for again with spin–orbit coupling, so its gap with that may be too wide. The ground state's two gaps alone don't show whether spin–orbit coupling has inverted the bands.", "The magnetic orders were compared without spin–orbit coupling, which is strong on Ir, and can change which is lowest.", "r²SCAN+U can choose the wrong magnetic order, or give one to a crystal that really has none."], "caution": "The crystal's structure or ground state is in some doubt; see the notes after the results.", "structure": {"cell": {"a": 5.203, "c": 8.589}, "sites": [["Fe", "2b", 0, 0, 0], ["In", "2c", "1/3", "2/3", 0.25], ["Ir", "2d", "2/3", "1/3", 0.25], ["O", "12i", 0.0318, 0.3521, 0.6244]], "relaxed_in": "r²SCAN+U (U = 2.5 eV on Fe)", "starting_structure": "a calculated one from the Alexandria database"}, "values": {"filled_shells": {"Fe 3d": {"electrons_per_atom": 5.6, "centre_eV": -6.4, "lower_mark_eV": -7.8, "upper_mark_eV": -2.5}, "In 5s": {"electrons_per_atom": 0.5, "centre_eV": -5.36, "lower_mark_eV": -7.6, "upper_mark_eV": -1.9}, "In 5p": {"electrons_per_atom": 0.6, "centre_eV": -4.34, "lower_mark_eV": -7.0, "upper_mark_eV": -1.8}, "Ir 5d": {"electrons_per_atom": 6.1, "centre_eV": -4.98, "lower_mark_eV": -7.3, "upper_mark_eV": -0.7}, "O 2p": {"electrons_per_atom": 4.9, "centre_eV": -3.25, "lower_mark_eV": -6.7, "upper_mark_eV": -0.9}}, "shares_within_0.3_eV_of_the_valence_band_top_percent": {"O 2p": 66, "Ir 5d": 29, "Fe 3d": 2, "In 5s": 1, "In 5p": 1, "the rest": 2}, "shares_within_0.3_eV_of_the_conduction_band_bottom_percent": {"Ir 5d": 47, "O 2p": 44, "Fe 3d": 4, "In 5s": 2, "In 5p": 1, "the rest": 3}, "shares_of_the_highest_filled_state_percent": {"O 2p": 63, "Ir 5d": 29, "Fe 3d": 5, "the rest": 2}, "shares_of_the_lowest_empty_state_percent": {"Ir 5d": 47, "O 2p": 43, "Fe 3d": 6, "In 5s": 2, "In 5p": 1, "the rest": 2}}, "ground_state": {"method": "r²SCAN+U", "program": "our DFT code", "energy_above_hull_meV_per_atom": 145, "magnetic_order": "antiferromagnetic", "kind_of_order_is_decided_in_this_method": false}, "notes_on_the_results": {"notes": ["The remaining notes are on the crystal's structure and ground state.", "The magnetic order is undecided, since the states that were compared may fill their orbitals differently.", "In its magnetic order, a distortion strains the crystal by up to 0.3% and shifts atoms by up to 0.02 Å, which is averaged out in the structure that is given.", "The electrons with a U may settle in several states, and this is the lowest that a search found in this cell.", "The crystal has moments on Ir, which has no U, and in our tests on such compounds so narrow a gap in r²SCAN+U was typically a seventh of HSE06's."]}, "run_times": {"this_property": ["Our DFT code, r²SCAN+U single point with density of states (36 atoms, 96 k-points, 462-point k-mesh for the density of states, spin-polarised): 6.1 min on 16 vCPUs (AMD EPYC)."]}}